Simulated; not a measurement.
{"formula": "SiO2", "space_group": "Pm-3m", "property": "orbital make-up of the electronic states", "method": {"name": "r²SCAN, with Löwdin's projections of the states", "program": "our DFT code", "known_error": "In our tests on 61 crystals, our DFT code and VASP agreed within 0.05 eV on a centre and 1 point on a share nine times in ten, but another choice of orbitals often changes a share by 10 to 60% of itself, and typically moves a centre by 0.1 eV, or by 0.3 for an early metal's d and 0.7 for a metal's p."}, "notes": ["Our DFT code projects the states on free atoms' orbitals, made orthogonal by Löwdin's method, and our own script averages over energy, so counts and shares are approximate.", "A shell's centre is the mean energy of the middle 80% of its filled states, over all its element's atoms, and its marks are the means around their 10% and 90% points. Its count includes its share of the bonds, so a formally empty shell has one too.", "What a shell has below the lowest energy that is counted, as in the 2s bands of N, O and F, is left out, so its count can be short.", "Energies are from the valence-band top, and states are counted down to −12 eV. A shell may have gaps between its marks, so its centre is a mean and needn't be a level. Weight in a distant band can pull a mark far out, and the centre too.", "The shares of the highest filled and the lowest empty state are means over any states that are degenerate with them. Those within 0.3 eV can differ, since a flatter band nearby can outweigh that state.", "The remaining notes are on the crystal's structure and ground state.", "A real form can lie above another if it is made at high pressure or temperature. DFT can also misrank two forms, as r²SCAN puts rutile above anatase, and hcp Co above bcc.", "The gap in r²SCAN is typically 20 to 30% too narrow, by our tests."], "caution": "Some of these results are doubtful; see the notes after them.", "values": {"filled_shells": {"Si 3p": {"electrons_per_atom": 0.9, "centre_eV": -4.68, "lower_mark_eV": -6.9, "upper_mark_eV": -1.8}, "O 2p": {"electrons_per_atom": 5.2, "centre_eV": -2.82, "lower_mark_eV": -6.9, "upper_mark_eV": -0.6}}, "shares_within_0.3_eV_of_the_valence_band_top_percent": {"O 2p": 99, "the rest": 1}, "shares_within_0.3_eV_of_the_conduction_band_bottom_percent": {"Si 3p": 10, "O 2p": 7, "the rest": 83}, "shares_of_the_highest_filled_state_percent": {"O 2p": 100}, "shares_of_the_lowest_empty_state_percent": {"O 2p": 5, "Si 3p": 2, "the rest": 93}}, "structure": {"cell": {"a": 11.909}, "sites": [["Si", "24k", 0, 0.1833, 0.3689], ["O", "12h", 0.2166, 0.5, 0], ["O", "12i", 0, 0.2965, 0.2965], ["O", "24m", 0.1109, 0.1109, 0.3396]], "relaxed_in": "r²SCAN", "starting_structure": "a measured one from the Crystallography Open Database"}, "ground_state": {"method": "r²SCAN", "program": "our DFT code", "energy_above_hull_meV_per_atom": 25, "magnetic_order": "none"}, "notes_on_the_results": {"notes": ["The rest of the states lies in shells that aren't named, such as most elements' outer s, or in no orbital, as between the atoms. At the conduction-band bottom it is so large that the named shells are a poor description.", "The remaining notes are on the crystal's structure and ground state.", "The crystal lies 25 meV per atom above another structure of this formula, a measured one (COD 9005017) in space group P3_221."]}, "run_times": {"this_property": ["Our DFT code, r²SCAN single point with density of states (72 atoms, 3×3×3 k-mesh, 5×5×5 k-mesh for the density of states): 70 s on 16 vCPUs (AMD EPYC)."]}}